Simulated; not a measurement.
{"formula": "TiSnS3", "space_group": "Pnma", "property": "Seebeck coefficient against doping and temperature", "of": {"carriers": "electrons"}, "method": {"name": "Boltzmann equation at a constant relaxation time, on r²SCAN's bands with spin–orbit coupling and without rVV10", "program": "The DFT code and BoltzTraP2 26.3.1", "known_error": "In our tests on 18 doped crystals with gaps under 1 eV in r²SCAN, it missed 76 measured coefficients by 24 μV/K in the median, and nine in ten by under 100. Our checks add no k-points between the lines that a note describes, so a value can occasionally be off by several times what they show, above all where many bands cross near an edge, as in a supercell."}, "notes": ["The undoped values hang on the gap, and the coefficient above all on the assumption that electrons and holes have the same relaxation time. At 300 K they hold only for a perfect crystal, since a real one's defects can outnumber so few carriers.", "Each mass is that of one parabolic band with as many electrons and the same conductivity or Seebeck coefficient. Those are of the electrons alone, and count the undoped crystal's own among them.", "While one sign of carrier conducts, the coefficient depends on how the relaxation time changes with energy, and not on its length. The second set of values has scattering in proportion to the density of states, which in doped crystals missed measurements by more, nearly always falling short, and sometimes had the wrong sign.", "Doping only moves the Fermi level in the static crystal's bands, which is crude at 10²¹ per cm³. Phonon drag and polarons are left out, and whether the crystal can be so doped or so heated isn't calculated."], "caution": "Some of these results are doubtful; see the notes after them.", "values": {"net_doping_per_cm3": [1e+18, 1e+19, 1e+20, 1e+21], "seebeck_coefficient_microvolt_per_K": {"300 K": [-604, -409, -217, -64], "600 K": [35, -314, -299, -130], "900 K": [45, -9, -273, -170]}, "seebeck_coefficient_with_scattering_by_density_of_states_microvolt_per_K": {"300 K": [-554, -368, -182, -25], "600 K": [271, -24, -244, -68], "900 K": [198, 181, -85, -105]}, "seebeck_coefficient_by_axis_microvolt_per_K": {"a": {"300 K": [-561, -373, -179, -66], "600 K": [326, 36, -256, -115], "900 K": [242, 229, -55, -146]}, "b": {"300 K": [-614, -417, -224, -62], "600 K": [-197, -413, -304, -131], "900 K": [-112, -166, -316, -172]}, "c": {"300 K": [-537, -351, -161, -112], "600 K": [386, 139, -273, -154], "900 K": [294, 286, null, -187]}}, "conductivity_over_relaxation_time_1e18_per_ohm_m_s": {"300 K": [0.025, 0.25, 2.4, 19], "600 K": [0.21, 0.28, 2.1, 18], "900 K": [1.2, 1.2, 2.0, 15]}, "conductivity_over_relaxation_time_by_axis_1e18_per_ohm_m_s": {"a": {"300 K": [0.0093, 0.091, 0.81, 3.8], "600 K": [0.19, 0.13, 0.54, 3.7], "900 K": [1.0, 0.89, 0.65, 3.2]}, "b": {"300 K": [0.063, 0.63, 6.2, 53], "600 K": [0.36, 0.67, 5.5, 48], "900 K": [2.1, 2.2, 5.1, 41]}, "c": {"300 K": [0.003, 0.029, 0.24, 1.3], "600 K": [0.083, 0.048, 0.17, 1.4], "900 K": [0.53, 0.46, 0.27, 1.3]}}, "undoped_seebeck_coefficient_microvolt_per_K": {"300 K": 191, "600 K": 89, "900 K": 51}, "undoped_seebeck_coefficient_with_scattering_by_density_of_states_microvolt_per_K": {"300 K": 560, "600 K": 289, "900 K": 199}, "undoped_seebeck_coefficient_by_axis_microvolt_per_K": {"a": {"300 K": 586, "600 K": 341, "900 K": 243}, "b": {"300 K": -219, "600 K": -141, "900 K": -105}, "c": {"300 K": 628, "600 K": 396, "900 K": 294}}, "undoped_conductivity_over_relaxation_time_1e18_per_ohm_m_s": {"300 K": 0.0021, "600 K": 0.22, "900 K": 1.2}, "undoped_conductivity_over_relaxation_time_by_axis_1e18_per_ohm_m_s": {"a": {"300 K": 0.0022, "600 K": 0.21, "900 K": 1.0}, "b": {"300 K": 0.0031, "600 K": 0.35, "900 K": 2.1}, "c": {"300 K": 0.00087, "600 K": 0.093, "900 K": 0.54}}, "undoped_carriers_of_each_sign_per_cm3": {"300 K": 2.9e+16, "600 K": 3.7e+18, "900 K": 2.5e+19}, "fermi_level_above_the_conduction_band_bottom_eV": {"300 K": [-0.12, -0.06, 0.01, 0.13], "600 K": [-0.22, -0.17, -0.06, 0.11], "900 K": [-0.25, -0.23, -0.14, 0.07]}, "conductivity_mass_in_electron_masses": {"300 K": [1.1, 1.1, 1.2, 1.5], "600 K": [1.3, 1.4, 1.4, 1.6], "900 K": [1.6, 1.6, 1.6, 1.8]}, "seebeck_mass_in_electron_masses": {"300 K": [2.4, 2.4, 2.4, 2.2], "600 K": [2.4, 2.4, 2.4, 2.5], "900 K": [2.4, null, 2.4, 2.5]}, "highest_power_factor_over_relaxation_time_1e10_W_per_m_K2_s": {"300 K": 12, "600 K": 30, "900 K": 44}, "doping_at_that_power_factor_per_cm3": {"300 K": 2e+20, "600 K": 9e+20, "900 K": 1e+21}, "seebeck_coefficient_at_that_power_factor_microvolt_per_K": {"300 K": -160, "600 K": -135, "900 K": -170}, "gap_of_these_bands_eV": 0.39}, "structure": {"cell": {"a": 8.971, "b": 3.563, "c": 13.435}, "sites": [["Ti", "4c", 0.1566, 0.25, 0.0477], ["Sn", "4c", 0.0454, 0.25, 0.6714], ["S", "4c", 0.0139, 0.25, 0.8946], ["S", "4c", 0.1795, 0.25, 0.4915], ["S", "4c", 0.2581, 0.25, 0.2146]], "relaxed_in": "r²SCAN+rVV10", "starting_structure": "a calculated one from the Alexandria database"}, "ground_state": {"method": "r²SCAN+rVV10", "program": "dft", "energy_above_hull_meV_per_atom": 0, "magnetic_order": "none"}, "notes_on_the_results": {"notes": ["The undoped crystal's own electrons and holes change the coefficient by 10 μV/K or more up to 10¹⁹ per cm³ at 600 K and up to 10²⁰ at 900 K, and the second set's often at heavier doping and lower temperature too. Those values, of which some even have their sign reversed, hang on the gap, and on giving electrons and holes the same relaxation time. r²SCAN usually makes a gap too narrow. HSE06 gives these bands a gap of 0.82 eV.", "The bands have a gap of 0.39 eV, against a gap of 0.39 eV without spin–orbit coupling.", "The sums count the calculated bands' states within 1.2 eV of the band edges, with BoltzTraP2's limit on the Fermi function's argument (fd._FD_XMAX) set to 60. For the second set, our script finds the mean squared velocity at each energy in bins of 0.005 meV, on up to eight randomly shifted k-meshes.", "BoltzTraP2 interpolated the bands from 558 k-points that symmetry leaves distinct, and misses further points near the edges by about 1 meV. The crystal's lattice planes lie up to 13.4 Å apart, so each k-point near a band edge was put on a line of 16 across the zone, at right angles to those planes. As a check, the sums were repeated with lines of half as many, and with a Fourier series that is smoother from one line to the next, each time with other random shifts. That changes the given tables of Seebeck coefficients and conductivities by 5% or less, with a coefficient's size taken as at least 86 μV/K and at most 500. Any that it changes by over 5%, or doesn't give, is null, as is an axis's coefficient wherever its conductivity is. So is any mass or power factor that rests on one, or itself changes by over 10%, or whose best doping isn't settled. A Seebeck mass is also null where the coefficient is under 10 μV/K in size.", "The values without an axis are for grains of all orientations side by side. It can conduct under 5% as well along c as it does at best, so the coefficient there is of little use, and a few carriers of the other sign can set it.", "The highest power factor is sought among the dopings of 10¹⁷ to 10²¹ per cm³ that give the coefficient the carriers' own sign, and leave the Fermi level within 0.5 eV of the gap. At 900 K it is still rising at one of those limits.", "The remaining notes are on the crystal's structure and ground state.", "In r²SCAN+rVV10, a gap as narrow as this crystal's is often half the real one, or less."]}, "run_times": {"this_property": ["r²SCAN single point, 2 runs (20 atoms): 10 s (20 k-points) and 19 s (84 k-points) on 4 vCPUs (AMD EPYC).", "r²SCAN single point with band energies (20 atoms, 60 k-points, bands at 88 k-points): 17 s on 16 vCPUs (AMD EPYC).", "r²SCAN single point with band energies (20 atoms, 60 k-points, bands at 12 k-points): 22 s on 4 vCPUs (AMD EPYC).", "r²SCAN+SOC single point with band energies, 3 runs (20 atoms, 48 k-points): from 48 s (bands at 104 k-points) to 88 s (bands at 24 k-points) on 16 vCPUs, summing to 3.3 min.", "r²SCAN+SOC single point with band energies, 2 runs (20 atoms, 48 k-points): 2.5 min (bands at 193 k-points) and 2.6 min (bands at 192 k-points) on 16 vCPUs (Intel Xeon).", "BoltzTraP2, band interpolation and Boltzmann transport, 3 runs (20 atoms, 21 bands): from 11 s (296 irreducible k-points) to 19 s (558 irreducible k-points) on 4 vCPUs (Intel Xeon), summing to 44 s.", "Together these used 2.4 vCPU-hours."]}}